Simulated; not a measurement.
{"formula": "LaRuGa3", "space_group": "Pm-3m", "property": "orbital make-up of the electronic states", "method": {"name": "r²SCAN, with Löwdin's projections of the states", "program": "our DFT code", "known_error": "In our tests on 61 crystals, our DFT code and VASP agreed within 0.05 eV on a centre and 1 point on a share nine times in ten, but another choice of orbitals often changes a share by 10 to 60% of itself, and typically moves a centre by 0.1 eV, or by 0.3 for an early metal's d and 0.7 for a metal's p."}, "notes": ["Our DFT code projects the states on free atoms' orbitals, made orthogonal by Löwdin's method, and our own script averages over energy, so counts and shares are approximate.", "A shell's centre is the mean energy of the middle 80% of its filled states, over all its element's atoms, and its marks are the means around their 10% and 90% points. Its count includes its share of the bonds, so a formally empty shell has one too.", "Energies are from the Fermi level, and states are counted down to −12 eV, or −17 for La 5d, Ga 4s and Ga 4p. A shell may have gaps between its marks, so its centre is a mean and needn't be a level. Weight in a distant band can pull a mark far out, and the centre too.", "Densities of states are of both spins, and are converged to about 5%, except beside narrow peaks and in dips. Those at the Fermi level are averaged over about 0.1 eV, so beside a steep edge they take in its tail.", "The rest of the states lies in shells that aren't named, such as most elements' outer s, or in no orbital, as between the atoms. Most metals' empty p shells aren't projected on, so their neighbours' counts and shares take in part of that weight.", "The d shell of La is wide enough to take in part of the neighbours' states, so its weight in the filled states and at the Fermi level can be too high.", "The f shell of La is empty in the free atom, so its count is mixed in from other states, and its weight in the filled states and at the Fermi level depends much on the projection."], "caution": "The crystal's structure or ground state is in some doubt; see the notes after the results.", "values": {"filled_shells": {"La 5d": {"electrons_per_atom": 2.3, "centre_eV": -2.63, "lower_mark_eV": -6.9, "upper_mark_eV": -0.5}, "La 4f": {"electrons_per_atom": 0.2, "centre_eV": -1.83, "lower_mark_eV": -5.3, "upper_mark_eV": -0.2}, "Ru 4d": {"electrons_per_atom": 7.5, "centre_eV": -3.34, "lower_mark_eV": -5.5, "upper_mark_eV": -1.5}, "Ga 4s": {"electrons_per_atom": 1.1, "centre_eV": -6.91, "lower_mark_eV": -8.7, "upper_mark_eV": -5.3}, "Ga 4p": {"electrons_per_atom": 1.8, "centre_eV": -3.36, "lower_mark_eV": -6.9, "upper_mark_eV": -1.2}}, "states_at_the_fermi_level_per_eV_per_atom": 0.25, "mean_states_per_eV_per_atom_in_ranges_from_the_fermi_level": {"−1.5 to 0 eV": 0.34, "−0.3 to 0 eV": 0.24, "0 to 0.3 eV": 0.41, "0 to 1.5 eV": 1.47}, "shares_at_the_fermi_level_percent": {"La 5d": 39, "Ru 4d": 27, "Ga 4p": 23, "La 4f": 8, "the rest": 3}, "states_at_the_fermi_level_per_eV_per_atom_of_its_element": {"La 5d": 0.48, "La 4f": 0.094, "Ru 4d": 0.34, "Ga 4s": 0.002, "Ga 4p": 0.095}}, "structure": {"cell": {"a": 4.731}, "sites": [["La", "1a", 0, 0, 0], ["Ru", "1b", 0.5, 0.5, 0.5], ["Ga", "3c", 0, 0.5, 0.5]], "relaxed_in": "r²SCAN", "starting_structure": "a calculated one from the Alexandria database"}, "ground_state": {"method": "r²SCAN", "program": "our DFT code", "energy_above_hull_meV_per_atom": 99, "magnetic_order": "none"}, "notes_on_the_results": {"notes": ["Within 1.5 eV of the Fermi level the density of states, per eV and atom and averaged over about 0.1 eV, is highest (6.47) at the upper end of that range. Within 1.5 eV of the Fermi level it is lowest (0.23) at −0.15 eV.", "The remaining notes are on the crystal's structure and ground state.", "Another structure of this formula, one built by analogy with a form of GdRuGa₃, in space group Pm-3m too but with its atoms arranged differently, lies 32 meV per atom below the crystal."]}, "run_times": {"this_property": ["Our DFT code, r²SCAN single point with density of states (5 atoms, 8×8×8 k-mesh, 14×14×14 k-mesh for the density of states): 28 s on 4 vCPUs (Intel Xeon)."]}}